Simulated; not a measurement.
{"formula": "CaMg7Ni5", "space_group": "Imm2", "property": "optical response and colour of a metal", "method": {"name": "r²SCAN", "program": "dft", "known_error": "In our tests on 21 metals, its reflectance near 633 nm missed the measured one by 4 percentage points in the median, but by 19 to 28 in copper, TiN and AuAl₂, and in an earlier test by 38 in VN."}, "notes": ["The spectrum is that of independent particles, without local fields or spin–orbit coupling. The free electrons' damping isn't calculated, but taken as 0.1 eV. The transitions between bands are smeared by 0.1 eV, and their lifetimes, which would smooth peaks and dips, are left out.", "A reflectance is a flat surface's at normal incidence, and the colour is that of its mirror reflection in daylight. They and ε are means over polarisations. The film is free-standing and has that mean ε, and the sunlight is AM1.5G. The sphere is far smaller than the wavelength, and a value for a range is a mean over photon energy. The dip is the lowest clear local minimum from 390 to 750 nm, and its place is only rough.", "The lowest plasmon is taken as the first energy at which ε₁ rises through zero with an ε₂ under 2, or under 5 if that zero is sharp. The strongest peak of energy loss can lie far higher. Over 8 eV ε₁ often grazes zero, so the plasmon can be many eV wide, and another zero could have counted. Its energy hasn't been tested against measurement."], "values": {"unscreened_plasma_energy_of_free_electrons_eV": 3.92, "least_unscreened_plasma_energy_over_polarisations_eV": 3.16, "polarisation_of_plasmon_and_onset": "along c", "lowest_plasmon_eV": 11.96, "interband_onset_eV": null, "reflectance_percent": {"450 nm": 60, "550 nm": 52, "633 nm": 61, "650 nm": 62}, "permittivity_at_633_nm": {"ε1": -7.1, "ε2": 15}, "dip_in_reflectance": {"wavelength_nm": 530, "reflectance_percent": 51}, "interband_ε2": {"0.5 eV": 98, "0.75 eV": 46, "1 eV": 29, "1.25 eV": 23, "1.5 eV": 21, "2 eV": 14, "3 eV": 13, "5 eV": 3.5}, "plasmonic_quality_−ε1/ε2_at_633_nm": 0.47, "colour_CIELAB": {"L*": 79, "a*": 7, "b*": -5, "C*": 9}, "sunlight_absorbed_by_an_opaque_piece_percent": 34, "daylight_through_a_10_nm_film_percent": 29, "width_of_hyperbolic_range_eV": 0.0, "absorption_of_a_small_sphere_in_water_um2_per_um3": {"400 to 700 nm": 16, "700 to 1350 nm": 5.3}, "mean_interband_ε2_from_800_to_2500_nm": 37}, "structure": {"cell": {"a": 5.268, "b": 9.012, "c": 9.054}, "sites": [["Ca", "2a", 0, 0, 0], ["Mg", "2a", 0, 0, 0.3197], ["Mg", "2a", 0, 0, 0.6499], ["Mg", "2b", 0, 0.5, 0.245], ["Mg", "4d", 0, 0.2945, 0.4851], ["Mg", "4d", 0, 0.3405, 0.9581], ["Ni", "2b", 0, 0.5, 0.7056], ["Ni", "8e", 0.2421, 0.243, 0.2227]], "relaxed_in": "r²SCAN", "starting_structure": "a calculated one from the Alexandria database"}, "ground_state": {"method": "r²SCAN", "program": "dft", "energy_above_hull_meV_per_atom": 72, "magnetic_order": "none"}, "notes_on_the_results": {"notes": ["The free electrons' plasma energy is 3.92 eV (3.2 along a, 3.9 along b and 4.6 along c). The plasmon is given for light polarised along c, where the crystal conducts best. With the transitions between bands, the lowest plasmon lies at 11.96 eV, where that polarisation's ε₁ rises through zero and ε₂, with the free electrons' part, is 0.75.", "Up to 8 eV, the mean ε₂ of the transitions between bands has a local peak of 17 at 2.6 eV. For light polarised along c, the ε₂ of the transitions between bands is already over 1 at 0.3 eV, the lowest energy that is looked at, so no onset is given. A clear window, in which it stays under 1 just above the plasmon, is looked for only where the plasmon lies under 5 eV.", "At 633 nm, depending on the polarisation, it reflects 59% along a, 60% along b and 63% along c, a contrast of 3 points by the unrounded values.", "The absorption of a small sphere of it in water has no strong, clear peak between 0.5 and 5 eV, but rises to 142 μm² per μm³ by 5 eV. The sphere's plasmon needs ε₁ near −3.5 and a small ε₂."]}, "run_times": {"this_property": ["r²SCAN single point with independent-particle optics (13 atoms, 320 k-points, 80-point k-mesh for the optics, 182 bands, k·p interpolation between the k-points): 2.2 min on 4 vCPUs (AMD EPYC)."]}}